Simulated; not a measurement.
{"formula": "Ag6SiF12", "space_group": "R-3", "property": "surface energy and work function", "of": {"face": "(0 0 0 1)", "termination": "3 F, with 3 F at 0.34 Å and 3 Ag at 0.86 Å beneath it as cut"}, "method": {"name": "r²SCAN on a slab", "program": "dft", "known_error": "In our r²SCAN tests on four faces of Fe and Ni, work functions were 0.25 to 1.0 eV too low, and Fe's mean surface energy matched measurement; other magnets' are untested."}, "notes": ["The slab was started in the crystal's magnetic order, and no other was tried at the face.", "The surface stress is rough: in our test on one face of a metal, it went from 0.8 to 1.9 N/m with the mesh and the thickness.", "The cut breaks 14.0 Ag–F (2.45 to 2.52 Å) bonds per nm², for the two new faces together.", "The slab is bare and stoichiometric. A learned potential (PET-OMat) chose its cut and starting positions, from which r²SCAN relaxed it. A reconstruction may have been missed, and no other thickness was tried.", "The remaining notes are on the crystal's structure and ground state.", "Without a U, r²SCAN can turn an insulating oxide or halide with moments into a metal.", "r²SCAN can give a metal moments that are too large, or that the real one lacks, and can choose the wrong order."], "caution": "Some of these results are doubtful; see the notes after them.", "values": {"surface_energy_J_per_m2": 0.21, "work_function_eV": 6.41, "tensile_surface_stress_averaged_over_directions_N_per_m": 0.9, "outer_atoms_move_out_from_slab_middle_A": {"F": -0.1}}, "structure": {"cell": {"a": 9.944, "c": 9.574}, "sites": [["Ag", "18f", 0.044, 0.2471, 0.6547], ["Si", "3a", 0, 0, 0], ["F", "18f", 0.0241, 0.2343, 0.3992], ["F", "18f", 0.0597, 0.1605, 0.8986]], "relaxed_in": "r²SCAN", "starting_structure": "a calculated one from the Open Quantum Materials Database", "slab": {"atoms": 76, "thickness_A": 12.8, "surface_cell": {"a": 9.94, "b": 9.94, "gamma": 60.0}}}, "ground_state": {"method": "r²SCAN", "program": "dft", "energy_above_hull_meV_per_atom": 9, "magnetic_order": "ferromagnetic", "kind_of_order_is_decided_in_this_method": false}, "notes_on_the_results": {"notes": ["The atoms of so soft a crystal can stay where the learned potential left them, with forces under the limit, so the outer atoms' moves are unsure.", "The remaining notes are on the crystal's structure and ground state.", "The magnetic order is undecided, since the lowest states are too close to rank with confidence.", "The ground state's Fermi level lies about 0.3 eV below a gap of about 1.7 eV, with 2 holes between them for every 19 atoms."]}, "run_times": {"this_property": ["The learned potential PET-OMat, first guess at the structure, which DFT may not use (19 atoms): 11 s on 4 vCPUs (Intel Xeon).", "The learned potential PET-OMat, screening and relaxations of candidate slabs, 4 runs: from 79 s (at most 96 atoms, 1 face) to 6.0 min (at most 96 atoms, 12 faces) on 16 vCPUs, summing to 13 min.", "r²SCAN relaxation in a fixed cell, 3 runs (spin-polarised, cell with vacuum): from 2.1 min (76 atoms, 16 k-points, 8 steps) to 8.3 min (57 atoms, 30 k-points, 9 steps) on 16 vCPUs (Intel Xeon), summing to 15 min.", "r²SCAN single point, 6 runs (spin-polarised): from 2.6 min (76 atoms, 36 k-points, cell with vacuum) to 7.2 min (57 atoms, 63 k-points, cell with vacuum) on 16 vCPUs (Intel Xeon), summing to 28 min.", "Together these used 15 vCPU-hours.", "These runs were for 3 cuts of its faces together."]}}